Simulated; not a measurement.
{"series": "Al adatoms on faces of Ir", "what_changes": "the face", "about": "These values are gathered from the members' own records, and the series may have further members that aren't given here. A pair of members is compared in the methods that have both. The methods disagree on it if two put it in opposite orders, each by more than any stated margin, and it's otherwise too close to tell if one is within that margin. Signs are counted likewise. A percentage is null where the mean size is within the margin. Agreement between methods doesn't show that they're right.", "quantities": [{"quantity": "barrier for hopping, in the easiest direction, in eV", "methods_and_checks": ["Plane-wave PAW in the DFT code. Sites and paths were searched on a learned potential that was corrected to each member's first method, and were converged in every semilocal one, while any hybrid's values are single points. A barrier for hopping is the highest saddle on the lowest route that was found from the adatom's lowest site to a copy of it, less that site's energy. On flat faces, mostly of metals, r²SCAN+rVV10's barriers have a median error of 26% against 87 measurements, which misses our mark of 20%."], "members": [{"member": "Ir(100)", "r²SCAN+rVV10": 1.185, "PBEsol": 1.137, "RPBE": 1.049}, {"member": "Ir(110)", "note": "Its own record lists a doubt.", "PBEsol": 0.321, "r²SCAN+rVV10": 0.31, "RPBE": 0.282}, {"member": "Ir(111)", "r²SCAN+rVV10": 0.267, "PBEsol": 0.247, "RPBE": 0.226}], "agreement": {"margin": 0.02, "all methods": {"on_each_member's_sign": {"agree": 3, "disagree": 0}, "on_each_pair's_order": {"agree": 3, "disagree": 0}}, "PBEsol against r²SCAN+rVV10": {"on_each_member's_sign": {"agree": 3, "disagree": 0}, "on_each_pair's_order": {"agree": 3, "disagree": 0}, "mean_difference": -0.019, "mean_absolute_difference_as_percent_of_the_mean_size": 4.5, "mean_absolute_difference_in_changes_between_members_as_percent_of_their_mean_size": 6.4}, "RPBE against r²SCAN+rVV10": {"on_each_member's_sign": {"agree": 3, "disagree": 0}, "on_each_pair's_order": {"agree": 3, "disagree": 0}, "mean_difference": -0.0683, "mean_absolute_difference_as_percent_of_the_mean_size": 11.6, "mean_absolute_difference_in_changes_between_members_as_percent_of_their_mean_size": 11.8}}}, {"quantity": "barrier for exchange with a surface atom, in eV", "methods_and_checks": ["Plane-wave PAW in the DFT code. Sites and paths were searched on a learned potential that was corrected to each member's first method, and were converged in every semilocal one, while any hybrid's values are single points. In an exchange the adatom takes a surface atom's place, and that atom becomes the adatom. On flat faces, mostly of metals, r²SCAN+rVV10's barriers have a median error of 26% against 87 measurements, which misses our mark of 20%."], "members": [{"member": "Ir(100)", "r²SCAN+rVV10": 1.55, "PBEsol": 1.678, "RPBE": 1.312}, {"member": "Ir(110)", "note": "Its own record lists a doubt.", "PBEsol": 1.045, "r²SCAN+rVV10": 0.949, "RPBE": 0.839}], "agreement": {"margin": 0.02, "all methods": {"on_each_member's_sign": {"agree": 2, "disagree": 0}, "on_each_pair's_order": {"agree": 1, "disagree": 0}}, "PBEsol against r²SCAN+rVV10": {"on_each_member's_sign": {"agree": 2, "disagree": 0}, "on_each_pair's_order": {"agree": 1, "disagree": 0}, "mean_difference": 0.112, "mean_absolute_difference_as_percent_of_the_mean_size": 9.0, "mean_absolute_difference_in_changes_between_members_as_percent_of_their_mean_size": 5.3}, "RPBE against r²SCAN+rVV10": {"on_each_member's_sign": {"agree": 2, "disagree": 0}, "on_each_pair's_order": {"agree": 1, "disagree": 0}, "mean_difference": -0.174, "mean_absolute_difference_as_percent_of_the_mean_size": 13.9, "mean_absolute_difference_in_changes_between_members_as_percent_of_their_mean_size": 21.3}}}, {"quantity": "adsorption energy, in eV", "methods_and_checks": ["Plane-wave PAW in the DFT code. Sites and paths were searched on a learned potential that was corrected to each member's first method, and were converged in every semilocal one, while any hybrid's values are single points. An adsorption energy is from the clean slab and the free atom, and is negative where the atom binds. Against 26 measured adsorption energies of metal atoms, nearly all on metals, r²SCAN+rVV10's median error is 26% (0.53 eV; always guessing the measured median gives 15%), and it binds too strongly in 21. That misses our mark of 10%."], "members": [{"member": "Ir(100)", "r²SCAN+rVV10": -6.005, "PBEsol": -5.888, "RPBE": -5.026}, {"member": "Ir(110)", "note": "Its own record lists a doubt.", "PBEsol": -5.776, "r²SCAN+rVV10": -5.774, "RPBE": -4.877}, {"member": "Ir(111)", "r²SCAN+rVV10": -4.766, "PBEsol": -4.709, "RPBE": -3.942}], "agreement": {"margin": 0.02, "all methods": {"on_each_member's_sign": {"agree": 3, "disagree": 0}, "on_each_pair's_order": {"agree": 3, "disagree": 0}}, "PBEsol against r²SCAN+rVV10": {"on_each_member's_sign": {"agree": 3, "disagree": 0}, "on_each_pair's_order": {"agree": 3, "disagree": 0}, "mean_difference": 0.0573, "mean_absolute_difference_as_percent_of_the_mean_size": 1.1, "mean_absolute_difference_in_changes_between_members_as_percent_of_their_mean_size": 9.6}, "RPBE against r²SCAN+rVV10": {"on_each_member's_sign": {"agree": 3, "disagree": 0}, "on_each_pair's_order": {"agree": 3, "disagree": 0}, "mean_difference": 0.9, "mean_absolute_difference_as_percent_of_the_mean_size": 16.3, "mean_absolute_difference_in_changes_between_members_as_percent_of_their_mean_size": 12.5}}}]}